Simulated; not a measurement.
{"formula": "Na2W4O13", "space_group": "C2/m", "property": "large polarons", "method": {"name": "r²SCAN, by Fröhlich's model and Feynman's solution of it, from the band masses, the Born charges and the vibrations at Γ", "program": "dft", "known_error": "In our tests on six simple semiconductors and halides, the electrons' coupling lay within 20% of the value that follows from measurements in five (listed by Devreese, arXiv:cond-mat/0004497) and was half of it in CuCl (whose measured phonon we took from memory), and holes, edges of d or f bands and compounds of Pb, Bi or Po weren't tested."}, "notes": ["The values leave out spin–orbit coupling.", "The remaining notes are on the crystal's structure and ground state.", "The gap in r²SCAN is typically 20 to 30% too narrow, by our tests."], "caution": "Some of these results are doubtful; see the notes after them.", "structure": {"cell": {"a": 16.527, "b": 3.776, "c": 8.414, "beta": 96.15}, "sites": [["Na", "4i", 0.2877, 0, 0.8072], ["W", "4i", 0.0877, 0, 0.8704], ["W", "4i", 0.0984, 0, 0.4759], ["O", "2a", 0, 0, 0], ["O", "4i", -0.0011, 0, 0.6551], ["O", "4i", 0.1526, 0, 0.6937], ["O", "4i", 0.1722, 0, 0.0132], ["O", "4i", 0.1749, 0, 0.3499], ["O", "4i", 0.4057, 0, 0.5028], ["O", "4i", 0.4234, 0, 0.1442]], "relaxed_in": "r²SCAN", "starting_structure": "a calculated one from the Materials Project"}, "values": {"electron_frohlich_coupling": null, "electron_polaron_binding_meV": null, "electron_polaron_mass_m_e": null, "hole_frohlich_coupling": null, "hole_polaron_binding_meV": null, "hole_polaron_mass_m_e": null, "mean_longitudinal_polar_phonon_meV": null}, "ground_state": {"method": "r²SCAN", "program": "dft", "energy_above_hull_meV_per_atom": 6, "magnetic_order": "none"}, "notes_on_the_results": {"notes": ["A vibration at Γ is imaginary, at 138i cm⁻¹, so the crystal would distort. That vibration's kinetic energy is 73% O and 25% W. The model can't be solved with that vibration. ε∞, which doesn't depend on the vibrations, is 4.40.", "The remaining notes are on the crystal's structure and ground state.", "The crystal lies 6 meV per atom above another structure of this formula, one from the Materials Project in space group P-1."]}, "run_times": {"this_property": ["r²SCAN DFPT Γ-point phonons, permittivity and Born charges with their ground state (19 atoms, 80 k-points, further k-points of its own for the field's response): 6 s on one H100 GPU.", "r²SCAN single point with band energies, 2 runs (19 atoms, 36 k-points): 14 s (bands at 105 k-points) and 19 s (bands at 189 k-points) on 16 vCPUs (Intel Xeon).", "Together these used 8.8 vCPU-minutes and 6 s of an H100."]}}